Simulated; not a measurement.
{"formula": "Ag2HgSnTe4", "space_group": "I-42m", "property": "electron–phonon coupling and superconductivity", "method": {"name": "An attempt at harmonic phonons and their coupling to the electrons by linear response in r²SCAN, without spin–orbit coupling", "program": "dft", "known_error": "In our tests, several metals that have been made had an imaginary phonon in PBEsol, and of the 48 that didn't, three had one in r²SCAN."}, "notes": ["The second relaxation and the linear response have no dispersion forces.", "The remaining notes are on the crystal's structure and ground state.", "r²SCAN+rVV10 puts Cu's and Ag's filled d levels too high, so such a compound's gap is typically 0.6 to 1.1 eV too narrow, and can close."], "structure": {"cell": {"a": 6.433, "c": 12.883}, "sites": [["Ag", "4d", 0, 0.5, 0.25], ["Hg", "2a", 0, 0, 0], ["Sn", "2b", 0, 0, 0.5], ["Te", "8i", 0.2457, 0.2457, 0.3706]], "relaxed_in": "r²SCAN+rVV10", "starting_structure": "a calculated one, made by putting other elements into a structure from the Materials Project or the Crystallography Open Database and relaxing it with the learned potential PET-OMat"}, "values": {"electron_phonon_coupling_lambda": null, "superconducting_temperature_K": null}, "ground_state": {"method": "r²SCAN+rVV10", "program": "dft", "energy_above_hull_meV_per_atom": 20, "magnetic_order": "none"}, "notes_on_the_results": {"notes": ["No value is given. Its phonons are real at the calculated wavevectors but come out imaginary between them, as they do in a crystal that is nearly unstable, or on a mesh that is too coarse. One such is 1.1i meV, at q = (0.08, 0, 0) in the reciprocal axes of the cell that is given, which may be a real instability or the interpolation's fault. There were 2 runs, in which the phonons' mesh, the k-points and the Fermi surface's mesh stood for supercells of the following widths. At 13, 39 and 104 Å, some phonons came out imaginary between the calculated wavevectors. At 18, 37 and 110 Å, the run couldn't be completed. For the linear response, the crystal was first relaxed again in r²SCAN, where its volume is 2.0% larger. Spin–orbit coupling is left out, which may matter with Hg."]}, "run_times": {"this_property": ["r²SCAN single point, 2 runs (8 atoms): 13 s (32 k-points) and 45 s (392 k-points) on 4 vCPUs (Intel Xeon).", "r²SCAN relaxation (8 atoms, 147 k-points, 4 steps): 18 s on 4 vCPUs (Intel Xeon).", "r²SCAN DFPT electron–phonon coupling with its ground state, Boltzmann resistivity and Eliashberg equations, stopped early after an imaginary phonon (8 atoms, 243 k-points, 9-point q-mesh): 64 min on 60 vCPUs (Intel Xeon).", "r²SCAN DFPT electron–phonon coupling with its ground state, Boltzmann resistivity and Eliashberg equations, stopped by an error (8 atoms, 128 k-points, 16-point q-mesh): 2.5 h on 60 vCPUs (Intel Xeon).", "Together these used 217 vCPU-hours."]}}